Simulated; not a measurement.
{"formula": "La6CoIr2Pt", "space_group": "R3", "property": "relaxed structure and formation energy", "method": {"name": "r²SCAN", "program": "our DFT code", "known_error": "On alloys and other crystals with few anions or none in our tests, it missed measured formation enthalpies by 0.05 eV per atom and volumes by 1.5% on average. Its competing phases and elements may have used any of our builds. Put on one zero, their energies agreed within 0.13 meV per atom in nine of ten, but about one magnetic run in fifty ended in another state."}, "notes": ["A learned potential took the relaxation's first steps, and DFT finished it. No distortion of lower symmetry was looked for, except any that an order of spins or orbitals brings, so the crystal may be unstable against one.", "The values with spin–orbit coupling rest on a further run, with no atom moved. All the others leave it out. In our tests on six compounds, our DFT code and VASP differed by 0.01 eV per atom on average in the coupling's effect on the formation energy.", "The hull is built from a list of measured and predicted phases of these elements, in the same method. Most of those were relaxed by a learned potential and then loosely by DFT, which in a few left the potential's cell as it was.", "In our tests the cohesive energies of 22 transition metals missed by 0.4 eV per atom on average, and a compound carries its elements' errors in proportion.", "The states at the Fermi level are averaged over about 0.1 eV.", "A label such as La1 counts that element's sites, in the structure's order.", "The formation energy is relative to double hcp La, ferromagnetic fcc Co (lower in r²SCAN than its usual form), fcc Ir and fcc Pt.", "Our list of phases has no other structure of this formula, so none was compared.", "r²SCAN puts the magnetic metals Cr, Fe and Co too low in energy beside many of their compounds, so one that has been made can seem unstable, most of all where that element is among its competing phases. In our tests, the formation energies of CoSb, Co₂P, Zr₂Co, HfCo₂, FeGe, FeSi and Cr₃Si lay about 0.1 to 0.2 eV per atom above measured ones, but those of Pt's alloys with Cr or Fe (CrPt₃, FePt, FePt₃ and Fe₃Pt) lay about as far below."], "values": {"formation_energy_eV_per_atom": -0.593, "energy_above_hull_meV_per_atom": 93, "cohesive_energy_eV_per_atom": 5.42, "band_gap_eV": 0.0, "states_at_fermi_level_per_eV_per_atom": 0.67, "unenhanced_sommerfeld_coefficient_mJ_per_K2_per_mol_of_atoms": 1.59, "density_g_per_cm3": 8.25, "volume_Å3_per_atom": 29.63, "magnetic_order": "none", "formation_energy_with_spin_orbit_eV_per_atom": -0.565, "band_gap_with_spin_orbit_eV": 0.0, "states_at_fermi_level_with_spin_orbit_per_eV_per_atom": 0.69, "dimensions_of_bonding": 3, "is_polar": true, "nearest_neighbours_Å": {"La–Co": 2.78, "La–Ir": 2.89, "La–Pt": 2.97}, "neighbours": {"La1": "1 Co at 2.78 Å, 2 Ir at 2.89 and 2.93 Å, 1 Pt at 3.00 Å and 10 La at 3.98 to 4.18 Å", "La2": "1 Co at 2.90 Å, 2 Ir at 2.90 and 2.93 Å, 1 Pt at 2.97 Å and 10 La at 3.98 to 4.18 Å", "Co": "6 La (3 at 2.78 and 3 at 2.90 Å) and 1 Ir at 3.21 Å", "Ir1": "6 La (3 at 2.89 and 3 at 2.93 Å) and 1 Co at 3.21 Å", "Ir2": "6 La (3 at 2.90 and 3 at 2.93 Å) and 1 Pt at 3.21 Å", "Pt": "6 La (3 at 2.97 and 3 at 3.00 Å) and 1 Ir at 3.21 Å"}, "lowest_mixture_of_other_formulas": [{"formula": "La7Ir3", "space_group": "P6_3mc", "share_of_atoms": 0.667, "formation_energy_eV_per_atom": -0.635, "structure_is_from": "the Materials Project"}, {"formula": "La4Pt3", "space_group": "R-3c", "share_of_atoms": 0.233, "formation_energy_eV_per_atom": -1.126, "structure_is_from": "Alexandria"}, {"formula": "Co", "share_of_atoms": 0.1}], "energy_above_that_mixture_meV_per_atom": 93}, "structure": {"cell": {"a": 7.2, "c": 19.799}, "sites": [["La", "9b", 0.0054, 0.66, 0], ["La", "9b", 0.0109, 0.3395, 0.1628], ["Co", "3a", 0, 0, 0.4095], ["Ir", "3a", 0, 0, 0.2474], ["Ir", "3a", 0, 0, 0.7516], ["Pt", "3a", 0, 0, 0.9139]], "relaxed_in": "r²SCAN", "before_relaxation": {"source": "a calculated one from the Alexandria database", "space_group": "R3", "cell": {"a": 7.208, "c": 19.886}, "sites": [["La", "9b", 0.0042, 0.6606, 0], ["La", "9b", 0.0117, 0.339, 0.1629], ["Co", "3a", 0, 0, 0.4107], ["Ir", "3a", 0, 0, 0.2476], ["Ir", "3a", 0, 0, 0.7514], ["Pt", "3a", 0, 0, 0.9136]]}}, "notes_on_the_results": {"notes": ["No lower state came from starting with parallel or opposed spins."]}, "run_times": {"relaxation_and_ground_state": ["The learned potential PET-OMat, first guess at the structure, which DFT may not use (10 atoms): 9 s on 4 vCPUs (AMD EPYC).", "Our DFT code, r²SCAN single point, 6 runs (10 atoms): from 19 s (128 k-points, light settings) to 1.9 min (50 k-points, spin-polarised) on 4 vCPUs (AMD EPYC), summing to 5.2 min.", "Our DFT code, r²SCAN single point, 4 runs: from 20 s (10 atoms, 7×7×7 k-mesh) to 1.7 min (20 atoms, 64 k-points, spin-polarised, light settings) on 16 vCPUs (AMD EPYC), summing to 4.3 min.", "Our DFT code, r²SCAN relaxation (10 atoms, 162 k-points, 6 steps): 24 s on 16 vCPUs (AMD EPYC).", "Our DFT code, r²SCAN single point with band energies (10 atoms, 196 k-points, bands at 145 k-points): 35 s on 16 vCPUs (AMD EPYC).", "Our DFT code, r²SCAN single point with density of states (10 atoms, 4×4×4 k-mesh, 8×8×8 k-mesh for the density of states): 16 s on 16 vCPUs (AMD EPYC).", "Our DFT code, r²SCAN+SOC single point with density of states (10 atoms, 4×4×4 k-mesh, 8×8×8 k-mesh for the density of states): 59 s on 16 vCPUs (AMD EPYC).", "Together these used 2.1 vCPU-hours."]}}